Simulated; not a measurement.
{"formula": "Tm5In3", "space_group": "P6_3/mcm", "property": "phonon-limited electrical resistivity", "method": {"name": "An attempt at harmonic phonons and their coupling to the electrons by linear response in r²SCAN, without spin–orbit coupling", "program": "our DFT code", "known_error": "In our tests, several metals that have been made had an imaginary phonon in PBEsol, and of the 48 that didn't, three had one in r²SCAN."}, "notes": ["The remaining notes are on the crystal's structure and ground state.", "A real form can lie above another if it is made at high pressure or temperature. DFT can also misrank two forms, as r²SCAN puts rutile above anatase, and hcp Co above bcc.", "Tm is calculated as trivalent, with its 4f electrons held in the core, so their moment and levels are left out. Its PAW file is pslibrary's, regenerated with an added f projector that was set by agreement with VASP."], "values": {"resistivity_300K_microohm_cm": null}, "structure": {"cell": {"a": 8.89, "c": 6.449}, "sites": [["Tm", "4d", "1/3", "2/3", 0], ["Tm", "6g", 0.2374, 0, 0.25], ["In", "6g", 0.5987, 0, 0.25]], "relaxed_in": "r²SCAN", "starting_structure": "a calculated one from the Materials Project"}, "ground_state": {"method": "r²SCAN", "program": "our DFT code", "energy_above_hull_meV_per_atom": 14, "magnetic_order_without_4f_moments": "none"}, "notes_on_the_results": {"notes": ["No value is given. In r²SCAN it has an imaginary harmonic phonon, of 4.0i meV at Γ. The crystal may distort, or be held by its atoms' own motion, or the functional may be wrong. A mode this small can also come from too few k-points. Over the two modes of that frequency, In has 61% of the atoms' mean square displacement and Tm 39%. That displacement is 61% along c and 39% in the plane of a and b. Of the mean square motion between In and its nearest neighbours (Tm), 1% is along the bonds and the rest across them.", "The remaining notes are on the crystal's structure and ground state.", "Another structure of this formula, one built by analogy with a form of Ho₅In₃, in space group I4/mcm, lies 12 meV per atom below the crystal."]}, "run_times": {"this_property": ["Our DFT code, r²SCAN single point (16 atoms, 36 k-points): 18 s on 4 vCPUs (Intel Xeon).", "Our DFT code, r²SCAN single point (16 atoms, 288 k-points): 8 s on 16 vCPUs (AMD EPYC).", "Our DFT code, r²SCAN relaxation (16 atoms, 150 k-points, 2 steps): 9 s on 16 vCPUs (AMD EPYC).", "Our DFT code, r²SCAN DFPT electron–phonon coupling with its ground state, Boltzmann resistivity and Eliashberg equations, stopped early after an imaginary phonon (16 atoms, 6×6×6 k-mesh, 2×2×2 q-mesh): 15 min on 60 vCPUs (Intel Xeon).", "Together these used 15 vCPU-hours."]}}